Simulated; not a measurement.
{"formula": "Ba3Ti2MoO9", "space_group": "C2/m", "property": "altermagnetism and spin splitting", "method": {"name": "r²SCAN+U (U = 1.4 eV on Ti and 2.7 eV on Mo)", "program": "dft", "known_error": "Its classing of a given order agreed with a second analysis for all 137 antiferromagnets in our tests, so it is as sure as the calculated order and structure."}, "notes": ["These values belong to the calculated collinear order, which may well not be the real one, and another order would have others.", "The remaining notes are on the crystal's structure and ground state.", "The gap in r²SCAN+U may be too narrow, but a U on Mo or W can also open a gap in a crystal that is really a metal.", "r²SCAN+U can choose the wrong magnetic order, or give one to a crystal that really has none.", "With a U, an order of the d orbitals can distort a crystal far more than it really does."], "structure": {"cell": {"a": 9.897, "b": 5.672, "c": 6.98, "beta": 90.66}, "sites": [["Ba", "2a", 0, 0, 0], ["Ba", "4i", 0.3334, 0, 0.6683], ["Ti", "4i", 0.3314, 0, 0.1642], ["Mo", "2c", 0, 0, 0.5], ["O", "2b", 0, 0.5, 0], ["O", "4e", 0.25, 0.25, 0], ["O", "4i", 0.1735, 0, 0.3262], ["O", "8j", 0.0825, 0.2515, 0.6687]], "relaxed_in": "r²SCAN+U (U = 1.4 eV on Ti and 2.7 eV on Mo)", "starting_structure": "a calculated one from the Alexandria database"}, "values": {"is_altermagnet": false, "largest_spin_moment_within_a_sphere_μB": 1.04}, "ground_state": {"method": "r²SCAN+U", "program": "dft", "energy_above_hull_meV_per_atom": 4, "magnetic_order": "antiferromagnetic"}, "notes_on_the_results": {"notes": ["In the calculated order, spins are parallel out to 5.67 Å, and opposed in all of the Mo–Mo pairs at 5.70 Å and in all at 6.98 Å. The real crystal's pattern can be another.", "It isn't an altermagnet, since a translation takes one spin's atoms to the other's, which makes the two spins' bands the same at every k-point. None of the orders that were searched is one.", "The remaining notes are on the crystal's structure and ground state.", "The crystal's relaxation began in space group P-3m1 with 15 atoms in the primitive cell, and didn't keep that symmetry."]}}